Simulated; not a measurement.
{"formula": "Eu2IBr3", "space_group": "P6_3mc", "property": "Mössbauer parameters", "of": {"nucleus": "151Eu"}, "method": {"name": "r²SCAN+rVV10", "program": "dft", "known_error": "In our tests its isomer shifts missed 26 measured ones by 1.3 mm/s on average, of a range of 14."}, "notes": ["The parameters are for atoms at rest. Velocities are for the γ ray of 21.54 keV. The coupling is eQVzz, for the ground level's tabulated quadrupole moment Q of +903 mb (Stone, IAEA, INDC(NDS)-0833, 2021). A site's number counts its element's sites in the structure's order.", "The isomer shift is against EuF₃, from the density at the nucleus by a straight line that is fitted to the measured shifts of 26 sites. It spreads the shifts of Eu(II) about half as widely again as they are measured. For Eu(III) it has held only in oxides and a fluoride. Beside Cl and Br, r²SCAN left that ion partly divalent, and its shift 4 mm/s too low. We haven't compared this nucleus's calculated couplings with measured ones.", "Spin–orbit coupling is left out, which can move the gradients at and beside Eu and I. In our tests it moved some heavy elements' by next to nothing, and Bi's in Bi₂Se₃ by over half.", "The gradients are those of the magnetic state, whose order, uneven filling of the orbitals or slight distortion can give a site a gradient or an asymmetry that the structure's symmetry forbids.", "The line was fitted to shifts from −13.6 to +0.8 mm/s, so one outside that range may be further off.", "The remaining notes are on the crystal's structure and ground state.", "r²SCAN can make the volume of a compound of divalent Eu 5% too small.", "r²SCAN puts europium's filled 4f states too high, so the real gap may be much wider than r²SCAN's.", "With spin–orbit coupling a gap in r²SCAN+rVV10 is usually too narrow, so it needn't be nearer the real one than the gap without.", "r²SCAN+rVV10 can choose the wrong magnetic order, or give one to a crystal that really has none."], "caution": "The crystal's structure or ground state is in some doubt; see the notes after the results.", "values": {"sites": {"Eu1": {"isomer_shift_mm_per_s": -13.3, "quadrupole_coupling_mm_per_s": 4.02, "Vzz_1e21_V_per_m2": 3.2, "asymmetry": 0, "Vzz_axis": "along c"}, "Eu2": {"isomer_shift_mm_per_s": -13.8, "quadrupole_coupling_mm_per_s": 8.1, "Vzz_1e21_V_per_m2": 6.45, "asymmetry": 0, "Vzz_axis": "along c"}}, "mean_isomer_shift_mm_per_s": -13.6}, "structure": {"cell": {"a": 4.516, "c": 25.201}, "sites": [["Eu", "2b", "1/3", "2/3", 0], ["Eu", "2b", "1/3", "2/3", 0.263], ["I", "2b", "1/3", "2/3", 0.5756], ["Br", "2a", 0, 0, 0.2022], ["Br", "2a", 0, 0, 0.4402], ["Br", "2b", "1/3", "2/3", 0.8248]], "relaxed_in": "r²SCAN+rVV10", "starting_structure": "a calculated one from the Open Quantum Materials Database"}, "ground_state": {"method": "r²SCAN+rVV10", "program": "dft", "energy_above_hull_meV_per_atom": 66, "magnetic_order": "ferromagnetic", "kind_of_order_is_decided_in_this_method": false}, "notes_on_the_results": {"notes": ["No hyperfine field is given, since in our tests at Eu and Gd its contact part was 3 to 8 times the whole measured field.", "The remaining notes are on the crystal's structure and ground state.", "The magnetic order is undecided, since the lowest states are too close to rank with confidence.", "The gap depends on the order: in r²SCAN+rVV10 and on the same k-points, another state, with opposed spins and no net moment, has a gap that is 0.05 eV wider."]}, "run_times": {"this_property": ["r²SCAN+rVV10 single point with electric field gradients (12 atoms, 128 k-points, spin-polarised): 74 s on 16 vCPUs (Intel Xeon)."]}}